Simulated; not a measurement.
{"formula": "Mg5In2Ga2", "space_group": "Cmce", "property": "relaxed structure and formation energy", "method": {"name": "r²SCAN", "program": "dft", "known_error": "On alloys and other crystals with few anions or none in our tests, it missed measured formation enthalpies by 0.05 eV per atom and volumes by 1.5% on average. Its competing phases and elements may have used any of our builds. Put on one zero, their energies agreed within 0.13 meV per atom in nine of ten, but about one magnetic run in fifty ended in another state."}, "notes": ["A learned potential took the relaxation's first steps, and DFT finished it. No distortion of lower symmetry was looked for, except any that an order of spins or orbitals brings, so the crystal may be unstable against one.", "The hull is built from a list of measured and predicted phases of these elements, in the same method. Most of those were relaxed by a learned potential and then loosely by DFT, which in a few left the potential's cell as it was.", "The states at the Fermi level are averaged over about 0.1 eV.", "A label such as Mg1 counts that element's sites, in the structure's order.", "The formation energy is relative to hcp Mg, tetragonal In and α-Ga.", "Our list of phases has no other structure of this formula, so none was compared."], "structure": {"cell": {"a": 16.815, "b": 6.858, "c": 6.836}, "sites": [["Mg", "4a", 0, 0, 0], ["Mg", "16g", 0.1212, 0.1745, 0.3248], ["In", "8d", 0.2297, 0, 0], ["Ga", "8f", 0, 0.1294, 0.6291]], "relaxed_in": "r²SCAN", "before_relaxation": {"source": "a calculated one from the Alexandria database", "space_group": "Cmce", "cell": {"a": 17.373, "b": 6.862, "c": 6.783}, "sites": [["Mg", "4a", 0, 0, 0], ["Mg", "16g", 0.1213, 0.1758, 0.3251], ["In", "8d", 0.232, 0, 0], ["Ga", "8f", 0, 0.1334, 0.631]]}}, "values": {"formation_energy_eV_per_atom": -0.099, "energy_above_hull_meV_per_atom": 54, "cohesive_energy_eV_per_atom": 2.21, "band_gap_eV": 0.0, "states_at_fermi_level_per_eV_per_atom": 0.42, "unenhanced_sommerfeld_coefficient_mJ_per_K2_per_mol_of_atoms": 1.0, "density_g_per_cm3": 4.13, "volume_Å3_per_atom": 21.89, "magnetic_order": "none", "dimensions_of_bonding": 3, "is_polar": false, "nearest_neighbours_Å": {"Ga–Ga": 2.5, "Mg–Ga": 2.69, "Mg–In": 3.03}, "neighbours": {"Mg1": "4 Ga at 2.69 Å and 8 Mg (4 at 3.24 and 4 at 3.25 Å) [distorted cuboctahedron]", "Mg2": "3 Ga (1 at 2.78 and 2 at 2.93 Å), 3 In (1 at 3.03, 1 at 3.11 and 1 at 3.12 Å) and 7 Mg at 3.24 to 3.58 Å", "In": "6 Mg (2 at 3.03, 2 at 3.11 and 2 at 3.12 Å) and 4 In (2 at 3.49 and 2 at 3.50 Å)", "Ga": "1 Ga at 2.50 Å and 8 Mg (2 at 2.69, 2 at 2.78 and 4 at 2.93 Å)"}, "lowest_mixture_of_other_formulas": [{"formula": "MgGa", "space_group": "Cmcm", "share_of_atoms": 0.37, "formation_energy_eV_per_atom": -0.173, "structure_is_by_analogy": true}, {"formula": "Mg6In2Ga", "space_group": "P-62m", "share_of_atoms": 0.333, "formation_energy_eV_per_atom": -0.145, "structure_is_from": "Alexandria"}, {"formula": "MgIn", "space_group": "P4/mmm", "share_of_atoms": 0.296, "formation_energy_eV_per_atom": -0.136, "structure_is_from": "the Materials Project"}], "energy_above_that_mixture_meV_per_atom": 54}, "notes_on_the_results": {"notes": ["No moments survive from a start with parallel spins."]}, "run_times": {"relaxation_and_ground_state": ["The learned potential PET-MAD, first guess at the structure, which DFT may not use (18 atoms): 11 s on 4 vCPUs (AMD EPYC).", "r²SCAN single point, 2 runs (18 atoms): 23 s (90 k-points, light settings) and 44 s (36 k-points, spin-polarised) on 4 vCPUs (Intel Xeon).", "r²SCAN single point, 2 runs (18 atoms): 11 s (90 k-points, spin-polarised, light settings) and 14 s (216 k-points) on 16 vCPUs (Intel Xeon).", "r²SCAN relaxation, 2 runs (18 atoms): 14 s (216 k-points, 4 steps) and 27 s (120 k-points, 7 steps) on 16 vCPUs.", "r²SCAN single point with band energies (18 atoms, 120 k-points, bands at 102 k-points): 20 s on 16 vCPUs (Intel Xeon).", "Together these used 28 vCPU-minutes."]}}